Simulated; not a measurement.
{"formula": "Ti2Ni2InSb", "space_group": "I-42d", "property": "elastic stiffness", "method": {"name": "r²SCAN, from the stresses under strains of about 1% with the atoms relaxed, at 0 K", "program": "dft", "known_error": "In our tests of r²SCAN on semiconductors and insulators without moments, the bulk modulus was typically 6% from the measured one (167 crystals), and the shear modulus 4%, mostly too high (57)."}, "notes": ["The constants are the independent ones, in Voigt's notation, with x along a and y in the plane of a and b.", "The first three moduli are a polycrystal's, as Hill's means of Reuss's and Voigt's bounds, and they give the sound speeds and the Debye temperature. The hydrostatic bulk modulus is a single crystal's, in the limit of zero pressure. The minimum conductivity is Cahill's estimate of what vibrations alone would carry in the same solid fully disordered, at high temperature, and isn't the crystal's.", "An elastically stable crystal can still have unstable vibrations.", "The values leave out spin–orbit coupling.", "The remaining notes are on the crystal's structure and ground state.", "In an intermetallic compound, boride, carbide or silicide of a transition metal, the gap in r²SCAN can be too wide as well as too narrow."], "structure": {"cell": {"a": 5.901, "c": 11.818}, "sites": [["Ti", "8c", 0, 0, 0.2461], ["Ni", "8d", 0.2599, 0.25, 0.125], ["In", "4a", 0, 0, 0], ["Sb", "4b", 0, 0, 0.5]], "relaxed_in": "r²SCAN", "starting_structure": "a calculated one from the Open Quantum Materials Database"}, "values": {"bulk_modulus_GPa": 134, "shear_modulus_GPa": 73.0, "young_modulus_GPa": 185, "poisson_ratio": 0.27, "elastically_stable": true, "elastic_constants_GPa": {"C11": 241, "C12": 81.1, "C13": 82.2, "C33": 237, "C44": 69.1, "C66": 69.8}, "density_g_per_cm3": 7.26, "hydrostatic_bulk_modulus_GPa": 134, "bulk_modulus_bounds_GPa": [134, 134], "shear_modulus_bounds_GPa": [72.8, 73.1], "universal_anisotropy_index": 0.02, "bulk_over_shear_modulus": 1.84, "young_moduli_along_x_y_z_GPa": [199, 199, 195], "linear_compressibilities_along_x_y_z_per_TPa": [2.47, 2.47, 2.5], "longitudinal_sound_speed_km_per_s": 5.65, "transverse_sound_speed_km_per_s": 3.17, "mean_sound_speed_km_per_s": 3.53, "debye_temperature_K": 407, "minimum_lattice_thermal_conductivity_W_per_m_K": 1.0}, "ground_state": {"method": "r²SCAN", "program": "dft", "energy_above_hull_meV_per_atom": 0, "magnetic_order": "none"}, "notes_on_the_results": {"notes": ["The remaining notes are on the crystal's structure and ground state.", "An estimate puts this formula's other structure higher. It rests on a stored DFT result in the DFT code's r²SCAN."]}, "run_times": {"this_property": ["r²SCAN relaxation in a fixed cell for the elastic constants, 4 runs (12 atoms, 245 k-points, 4 steps): 23 to 45 s each on 16 vCPUs (AMD EPYC), summing to 2.4 min."]}}